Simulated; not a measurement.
{"formula": "Ag2AuSnTe4", "space_group": "I-42m", "property": "electric field gradients and quadrupole couplings", "method": {"name": "r²SCAN+rVV10", "program": "dft", "known_error": "These runs use's own PAW data, which differ from the ground state's."}, "notes": ["The gradients are for atoms at rest. Vzz is the tensor's principal value of largest size. A coupling is the size of eQVzz/h, for the isotope's tabulated quadrupole moment Q (Stone, IAEA, INDC(NDS)-0833, 2021).", "Spin–orbit coupling is left out, which can move the gradients at and beside Au, Sn and Te. In our tests it moved some heavy elements' by next to nothing, and Bi's in Bi₂Se₃ by over half."], "caution": "Some of these results are doubtful; see the notes after them.", "values": {"sites": {"Ag": {"Vzz_1e21_V_per_m2": -2.29, "asymmetry": 0.0}, "Au": {"Vzz_1e21_V_per_m2": 2.44, "asymmetry": 0.0, "Vzz_axis": "along c", "isotope": "197Au", "quadrupole_coupling_size_MHz": 32.3, "highest_NQR_line_MHz": 16.2}, "Sn": {"Vzz_1e21_V_per_m2": -0.44, "asymmetry": 0.0}, "Te": {"Vzz_1e21_V_per_m2": 36.2, "asymmetry": 0.41}}}, "structure": {"cell": {"a": 6.267, "c": 12.948}, "sites": [["Ag", "4d", 0, 0.5, 0.25], ["Au", "2a", 0, 0, 0], ["Sn", "2b", 0, 0, 0.5], ["Te", "8i", 0.2435, 0.2435, 0.1258]], "relaxed_in": "r²SCAN+rVV10", "starting_structure": "a calculated one from the Alexandria database"}, "ground_state": {"method": "r²SCAN+rVV10", "program": "dft", "energy_above_hull_meV_per_atom": 75, "magnetic_order": "none"}, "notes_on_the_results": {"notes": ["By Löwdin's projections in the DFT code, Au's d orbitals hold 9.74 electrons, and dxy + dx²−y² − (dxz + dyz)/2 − dz² is +0.03, with z along the axis of Vzz. These counts move charge from anions to cations, so they compare only between sites with like neighbours, and to about 0.03 electron. A positive imbalance makes Vzz more positive, but uneven p orbitals, which aren't counted, often outweigh it.", "The gradient at Au is less sure than the known error says. Those of linear gold(I) were 11 to 38% too small, and those of square-planar gold(III) up to 1.9 mm/s off, most of all where the measured one is near zero.", "At Ag, Sn and Te, a coarser mesh of k-points may change the gradient by up to a quarter, or by 0.04 × 10²¹ V/m² where it is small."]}, "run_times": {"this_property": ["r²SCAN+rVV10 single point with electric field gradients (8 atoms, 1,600 k-points): 2.4 min on 4 vCPUs (Intel Xeon).", "r²SCAN+rVV10 single point with electric field gradients on a coarser k-mesh as a check (8 atoms, 800 k-points): 57 s on 4 vCPUs (Intel Xeon).", "r²SCAN+rVV10 single point (8 atoms, 392 k-points): 43 s on 4 vCPUs (AMD EPYC).", "Together these used 16 vCPU-minutes."]}}